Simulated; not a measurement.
{"formula": "OsF7", "space_group": "P-1", "property": "band gap", "method": {"name": "HSE06, without phonons or spin–orbit coupling", "program": "dft", "known_error": "In our one test on a magnet of a 4d or 5d metal HSE06's gap was about 2 eV wider than the measured one, and in 44 magnetic insulators of 3d metals it missed by 0.7 eV on average."}, "notes": ["Whether the gap is direct is judged in the zone of the magnetic cell, which is twice as large as the crystal's primitive cell and folds its bands.", "HSE06 with spin–orbit coupling isn't set up here for magnets.", "Spin–orbit coupling, which is left out, may change this gap.", "An atomic sphere holds only a third to three quarters of a 4d or 5d ion's spin.", "The remaining notes are on the crystal's structure and ground state.", "The ground state's two gaps alone don't show whether spin–orbit coupling has inverted the bands.", "The magnetic orders were compared without spin–orbit coupling, which is strong on Os, and can change which is lowest.", "r²SCAN+rVV10 can choose the wrong magnetic order, or give one to a crystal that really has none."], "caution": "The crystal's structure or ground state is in some doubt; see the notes after the results.", "structure": {"cell": {"a": 4.98, "b": 4.989, "c": 9.329, "alpha": 84.5, "beta": 103.17, "gamma": 115.04}, "sites": [["Os", "2i", 0.2077, 0.3359, 0.2465], ["F", "2i", -0.0075, 0.4119, 0.7929], ["F", "2i", 0.01, 0.7205, 0.6085], ["F", "2i", 0.4247, 0.1827, 0.169], ["F", "2i", 0.1302, 0.9494, 0.8629], ["F", "2i", 0.3126, 0.553, 0.0785], ["F", "2i", 0.2977, 0.0706, 0.3853], ["F", "2i", 0.5461, 0.6255, 0.3524]], "relaxed_in": "r²SCAN+rVV10", "starting_structure": "a guess, made by putting other elements into another crystal's structure, and relaxing or resizing it with learned potentials"}, "values": {"band_gap_eV": 1.5, "gap_type": "indirect", "least_direct_gap_eV": 1.58, "band_gap_with_spin_orbit_eV": null, "sizes_of_the_largest_moments_within_atomic_spheres_μB": {"Os": 0.45}}, "ground_state": {"method": "r²SCAN+rVV10", "program": "dft", "energy_above_hull_meV_per_atom": 0, "band_gap_eV": 0.07, "band_gap_with_spin_orbit_eV": 0.13, "magnetic_order": "antiferromagnetic", "kind_of_order_is_decided_in_this_method": false}, "notes_on_the_results": {"notes": ["The remaining notes are on the crystal's structure and ground state.", "The crystal's relaxation moved far from the starting structure.", "The magnetic order is undecided, since the lowest states are too close to rank with confidence."]}, "run_times": {"this_property": ["HSE06 single point with band energies, 2 runs (32 atoms, 20 k-points, spin-polarised): 2.1 min (bands at 8 k-points) and 8.2 min (bands at 7 k-points) on 16 vCPUs (Intel Xeon)."]}}